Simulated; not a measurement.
{"material": "Sr4In2N", "space_group": "I4_1/amd (141)", "method": "Plane-wave PAW DFT in our DFT code, on a perfect, fully ordered crystal, which may really be disordered, or stable only at another pressure or temperature. The main method, r²SCAN, relaxed it at 0 K within its space group, and searched its primitive cell for a lower electronic or magnetic state. Its Fermi surface is in r²SCAN, PBEsol, LAK (the meta-GGA of Lebeda, Aschebrock and Kümmel), HSE06 and r²SCAN with spin–orbit coupling, all from that structure and any moments, with no further search. Spin–orbit coupling is left out unless it's named. The interpolated bands were cut into sheets at a row of energies, for a thermal mean at 295 K, and Chambers's formula was summed over the electrons' semiclassical orbits on them, without magnetic breakdown. Except in any section on phonons, the scattering isn't calculated. Every state is assumed to have either the same mean free path λ or the same relaxation time, whose size then cancels from the weak-field Hall coefficient. In r²SCAN with spin–orbit coupling the sheets are the program's coarser ones, since the run with the usual ones failed. The Hall tensors for assumed scattering in r²SCAN with spin–orbit coupling, at 295 K, and any bands' parts of them, come instead from further runs, in which our own code summed the weak-field limit of Chambers's formula over the sheets' triangles, with no orbits. Those sheets were cut at the usual accuracy, though in r²SCAN with spin–orbit coupling without the program's optional refinement.", "definitions": "The Hall tensor R is that of E = (R B) × J, and is negative for electrons. Its mean is a third of its trace. The Hall density is 1/|eR|, from that mean, and counts the carriers only for a single round pocket. ρλ is the resistivity times an equal path, and its mean is that of the mean conductivity. The Hall mobility is the size of the mean R over the mean resistivity, so in an anisotropic metal it mixes directions. It's left out where the anisotropy is extreme, or puts it above the mobility for every choice of axes. The ballistic conductance is per area of the named plane. x lies along a, y in the plane of a and b, and z at right angles to both.", "tests": "Our tests, as shares of a Hall tensor's largest component (or of 0.5e-10 m³/C, if that is more), for assumed scattering: in the main method, finer meshes and sheets moved about 4,000 metals' tensors at 0 K by a median 0.3%, about one in 100 by over 10%, and the worst by 56%. Our own sum over the triangles stands in for the orbits where the usual sheets failed, where ρλ differs over tenfold between directions, or where the tensors at 0 and 295 K lie very far apart. In PBEsol, VASP with BoltzTraP2 repeated 131 cells of up to 8 atoms within a median 2.5% for equal paths and 5% for equal times, though a tenth were over about 20% off, and the worst 73%. The finer settings moved the mean transverse magnetoresistance at 100 T nm by a median 0.3% of itself and up to 20%, where it's over 0.001%. HSE06's k-mesh is twice as coarse as the others', and neither it nor the phonons' meshes were tested.", "lab_check": "Our Hall coefficients missed their lab check, which was fixed beforehand for equal paths. In 15 nonmagnetic compounds at room temperature, two of them silicides and none an aluminide, the main method's differed from the measured ones by a median 59%, with one sign wrong, and 5 of 14 elements' signs were wrong too. For equal times the compounds' differed by 57%, with no sign wrong. With the phonons' own scattering they differed by 39%, with no sign wrong, in the 14 that gave a value. Most of the measurements are of films or were read off figures, and three doubtful ones were left out. Other studies of three of our worst misses, which we looked for only afterwards, differ from those used by up to tenfold and lie nearer to ours, so these figures may overstate our errors up to twofold.", "doubts": ["Some of these results are doubtful; see the notes after them."], "with_the_phonons'_scattering": "Its phonons weren't calculated, so its stability is unchecked too.", "Hall_coefficient_at_295_K_for_assumed_scattering_1e-10_m3_C": {"r²SCAN": {"equal_mean_free_paths": {"field along a": 20.3, "field along c": 9.51, "mean": 16.7}, "equal_relaxation_times": {"field along a": 25.1, "field along c": 6.76, "mean": 19.0}}, "PBEsol": {"equal_mean_free_paths": {"field along a": 21.5, "field along c": 7.83, "mean": 17.0}, "equal_relaxation_times": {"field along a": 26.3, "field along c": 8.11, "mean": 20.3}}, "LAK": {"equal_mean_free_paths": {"field along a": 19.8, "field along c": 7.67, "mean": 15.8}, "equal_relaxation_times": {"field along a": 25.2, "field along c": 6.48, "mean": 19.0}}, "HSE06": {"equal_mean_free_paths": {"field along a": 21.4, "field along c": 9.52, "mean": 17.5}, "equal_relaxation_times": {"field along a": 22.1, "field along c": 5.76, "mean": 16.6}}, "r²SCAN with spin–orbit coupling": {"equal_mean_free_paths": {"field along a": 15.8, "field along c": 9.7, "mean": 13.8}, "equal_relaxation_times": {"field along a": 20.5, "field along c": 5.89, "mean": 15.7}}}, "its_mean_for_equal_paths": {"sign": "All 5 methods with a value have it positive, though they share that assumption.", "range_across_methods_1e-10_m3_C": 3.7, "as_percent_of_their_mean_size": 23.0}, "from_that_mean": {"r²SCAN": {"sign": "as of holes", "Hall_density_1e22_per_cm3": 0.374, "Hall_density_per_atom": 0.112, "Hall_mobility_for_each_nm_of_path_cm2_V_s": 4.09}, "PBEsol": {"sign": "as of holes", "Hall_density_1e22_per_cm3": 0.368, "Hall_density_per_atom": 0.111, "Hall_mobility_for_each_nm_of_path_cm2_V_s": 4.29}, "LAK": {"sign": "as of holes", "Hall_density_1e22_per_cm3": 0.396, "Hall_density_per_atom": 0.119, "Hall_mobility_for_each_nm_of_path_cm2_V_s": 3.98}, "HSE06": {"sign": "as of holes", "Hall_density_1e22_per_cm3": 0.357, "Hall_density_per_atom": 0.107, "Hall_mobility_for_each_nm_of_path_cm2_V_s": 4.16}, "r²SCAN with spin–orbit coupling": {"sign": "as of holes", "Hall_density_1e22_per_cm3": 0.454, "Hall_density_per_atom": 0.136, "Hall_mobility_for_each_nm_of_path_cm2_V_s": 3.28}}, "by_band_in_r²SCAN_for_equal_paths": {"about": "The bands near the Fermi level, upwards in energy, but for those with next to no part. Two that a screw axis sticks together on a face of the zone count as one.", "bands": [{"percent_of_the_conductivity": 0.7, "part_of_the_mean_Hall_coefficient_1e-10_m3_C": 2.01}, {"percent_of_the_conductivity": 7.5, "part_of_the_mean_Hall_coefficient_1e-10_m3_C": 8.29}, {"percent_of_the_conductivity": 20.9, "part_of_the_mean_Hall_coefficient_1e-10_m3_C": 5.18}, {"percent_of_the_conductivity": 40.0, "part_of_the_mean_Hall_coefficient_1e-10_m3_C": 2.56}, {"percent_of_the_conductivity": 30.9, "part_of_the_mean_Hall_coefficient_1e-10_m3_C": -1.34}]}, "magnetoresistance": {"about": "The rise of the resistivity in a field, in % and to no finer than 0.001, for equal paths. It depends only on the field times the path. A mean is over fields and currents along x, y and z. These values have no lab check.", "transverse_mean": {"r²SCAN": {"100 T nm": 3.6, "1000 T nm": 97.0}, "PBEsol": {"100 T nm": 4.3, "1000 T nm": 120.0}, "LAK": {"100 T nm": 3.7, "1000 T nm": 100.0}, "HSE06": {"100 T nm": 2.9, "1000 T nm": 72.0}, "r²SCAN with spin–orbit coupling": {"100 T nm": 3.0, "1000 T nm": 91.0}}, "longitudinal_mean": {"r²SCAN": {"100 T nm": 0.85, "1000 T nm": 6.5}, "PBEsol": {"100 T nm": 1.1, "1000 T nm": 9.1}, "LAK": {"100 T nm": 0.78, "1000 T nm": 6.4}, "HSE06": {"100 T nm": 0.58, "1000 T nm": 4.2}, "r²SCAN with spin–orbit coupling": {"100 T nm": 0.4, "1000 T nm": 4.3}}, "in_r²SCAN_at_100_T_nm": {"field along x": {"current along x": 0.29, "current along y": 1.2, "current along z": 5.7}, "field along y": {"current along x": 1.2, "current along y": 0.29, "current along z": 5.7}, "field along z": {"current along x": 4.1, "current along y": 4.1, "current along z": 2.0}}}, "Fermi_surface": {"r²SCAN": {"rho_lambda_1e-16_ohm_m2": {"along a": 29.6, "along c": 168.0, "mean": 40.8}, "mean_speed_1e5_m_s": 3.61, "ballistic_conductance_1e15_S_m2": {"(001)": 0.0482, "(100)": 0.213, "(110)": 0.222, "(101)": 0.211, "(111)": 0.221}}, "PBEsol": {"rho_lambda_1e-16_ohm_m2": {"along a": 28.5, "along c": 177.0, "mean": 39.6}, "mean_speed_1e5_m_s": 3.31, "ballistic_conductance_1e15_S_m2": {"(001)": 0.0507, "(100)": 0.221, "(110)": 0.231, "(101)": 0.219, "(111)": 0.23}}, "LAK": {"rho_lambda_1e-16_ohm_m2": {"along a": 28.7, "along c": 165.0, "mean": 39.6}, "mean_speed_1e5_m_s": 3.69, "ballistic_conductance_1e15_S_m2": {"(001)": 0.0496, "(100)": 0.219, "(110)": 0.231, "(101)": 0.217, "(111)": 0.23}}, "HSE06": {"rho_lambda_1e-16_ohm_m2": {"along a": 30.7, "along c": 159.0, "mean": 42.0}, "mean_speed_1e5_m_s": 4.31, "ballistic_conductance_1e15_S_m2": {"(001)": 0.0475, "(100)": 0.207, "(110)": 0.214, "(101)": 0.205, "(111)": 0.213}}, "r²SCAN with spin–orbit coupling": {"rho_lambda_1e-16_ohm_m2": {"along a": 30.4, "along c": 179.0, "mean": 42.0}, "mean_speed_1e5_m_s": 3.49, "ballistic_conductance_1e15_S_m2": {"(001)": 0.0461, "(100)": 0.209, "(110)": 0.215, "(101)": 0.207, "(111)": 0.214}}}, "at_0_K": {"Hall_coefficient_1e-10_m3_C": {"r²SCAN": {"equal_mean_free_paths": {"field along a": 20.8, "field along c": 13.0, "mean": 18.2}, "equal_relaxation_times": {"field along a": 27.9, "field along c": 6.59, "mean": 20.8}}, "HSE06": {"equal_mean_free_paths": {"field along a": 22.0, "field along c": 14.2, "mean": 19.4}, "equal_relaxation_times": {"field along a": 26.0, "field along c": 6.39, "mean": 19.5}}, "r²SCAN with spin–orbit coupling": {"equal_mean_free_paths": {"field along a": 11.1, "field along c": 13.6, "mean": 11.9}, "equal_relaxation_times": {"field along a": 19.7, "field along c": 6.03, "mean": 15.1}}}, "largest_change_of_a_component_with_finer_meshes_and_sheets_in_r²SCAN": {"equal_mean_free_paths": {"1e-10_m3_C": 0.04, "percent_of_the_largest_component": 0.2}, "equal_relaxation_times": {"1e-10_m3_C": 0.031, "percent_of_the_largest_component": 0.1}}}, "copper_calculated_likewise": {"Hall_coefficient_at_295_K_1e-10_m3_C": {"with_the_phonons'_scattering": {"r²SCAN": -0.399, "PBEsol": -0.389, "RPBE": -0.477}, "equal_mean_free_paths": {"r²SCAN": -0.357, "PBEsol": -0.358, "LAK": -0.35, "HSE06": -0.375}, "equal_relaxation_times": {"r²SCAN": -0.452, "PBEsol": -0.453, "LAK": -0.444, "HSE06": -0.472}}, "transverse_magnetoresistance_at_100_T_nm_percent": {"r²SCAN": 0.027, "PBEsol": 0.027, "LAK": 0.027, "HSE06": 0.028}}, "structure_in_r²SCAN": {"conventional_cell": {"lengths_A": [5.2413, 5.2413, 30.6407], "angles_deg": [90.0, 90.0, 90.0]}, "primitive_vectors_A": [[-2.6206, 2.6206, 15.3204], [2.6206, -2.6206, 15.3204], [2.6206, 2.6206, -15.3204]], "fractional_sites": [["Sr", 0.2503, 0.2503, 0.0], ["Sr", 0.0003, 0.5003, 0.5], ["Sr", 0.4997, 0.9997, 0.5], ["Sr", 0.7497, 0.7497, 0.0], ["Sr", 0.9179, 0.9179, 0.0], ["Sr", 0.6679, 0.1679, 0.5], ["Sr", 0.8321, 0.3321, 0.5], ["Sr", 0.0821, 0.0821, 0.0], ["In", 0.4086, 0.4086, 0.0], ["In", 0.1586, 0.6586, 0.5], ["In", 0.3414, 0.8414, 0.5], ["In", 0.5914, 0.5914, 0.0], ["N", 0.75, 0.25, 0.5], ["N", 0.0, 0.0, 0.0]]}, "notes_on_the_results": {"doubts": ["In HSE06 the program warned of a possible lower state, with a gap or unpaired spins, though true metals can get that warning too. None was searched for.", "In r²SCAN its ρλ differs 5.7-fold between directions, so a polycrystal's Hall coefficient can lie far from this mean."]}, "run_times": ["relaxation of the crystal in our DFT code, with no result as it ran out of memory: 281 s on 32 vCPUs (Intel Xeon).", "relaxation of the crystal in our DFT code, with no result as it ran out of memory: 1,541 s on 60 vCPUs (Intel Xeon).", "r²SCAN relaxation of the crystal, with a search for lower electronic states, in our DFT code (14 atoms): 698 s on 32 vCPUs (Intel Xeon).", "r²SCAN Fermi sheets at 295 K, with their orbits in a magnetic field, in our DFT code (14 atoms): 302 s on 16 vCPUs (AMD EPYC).", "r²SCAN Fermi sheets at 0 K, with their orbits in a magnetic field, in our DFT code, 2 runs (14 atoms): 172 to 214 s each on 16 vCPUs (AMD EPYC, AMD EPYC 9755).", "PBEsol Fermi sheets at 295 K, with their orbits in a magnetic field, in our DFT code (14 atoms): 180 s on 16 vCPUs (AMD EPYC).", "LAK Fermi sheets at 295 K, with their orbits in a magnetic field, in our DFT code (14 atoms): 193 s on 16 vCPUs (AMD EPYC).", "HSE06 Fermi sheets at 295 K, with their orbits in a magnetic field, in our DFT code (14 atoms): 3,121 s on 16 vCPUs (Intel Xeon).", "HSE06 Fermi sheets at 0 K, with their orbits in a magnetic field, in our DFT code (14 atoms): 6,019 s on 16 vCPUs (Intel Xeon).", "r²SCAN with spin–orbit coupling Fermi sheets at 295 K, with their orbits in a magnetic field, in our DFT code, in which at least one calculation stopped for want of memory, 2 runs: 507 to 842 s each on 16 vCPUs (Intel Xeon).", "r²SCAN with spin–orbit coupling Fermi sheets at 295 K, with their orbits in a magnetic field, in our DFT code (14 atoms): 245 s on 32 vCPUs (Intel Xeon).", "r²SCAN with spin–orbit coupling Fermi sheets at 0 K, with their orbits in a magnetic field, in our DFT code, in which at least one calculation stopped for want of memory: 226 s on 16 vCPUs (AMD EPYC).", "r²SCAN with spin–orbit coupling Fermi sheets at 0 K, with their orbits in a magnetic field, in our DFT code (14 atoms): 199 s on 32 vCPUs (AMD EPYC).", "r²SCAN with spin–orbit coupling Fermi sheets at 295 K, for the sum over their triangles, in our DFT code, in which at least one calculation stopped for want of memory: 263 s on 16 vCPUs (AMD EPYC).", "r²SCAN with spin–orbit coupling Fermi sheets at 295 K, for the sum over their triangles, in our DFT code (14 atoms): 374 s on 32 vCPUs (Intel Xeon)."]}